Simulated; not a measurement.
{"material": "amorphous Al₆₅Ta₃₅ oxide", "nominal_atomic_percent": {"Al": 22.81, "O": 64.91, "Ta": 12.28}, "how_its_cells_were_made": "The learned potential PET-MAD-S 1.6 cooled 6 melts of about 98 atoms (starting temperature 3900 to 4300 K) at 87 to 94 K/ps, with its pressure corrected to DFT's, to 45% of their starting temperature, and then to 300 K in a few ps. VASP, in r²SCAN+rVV10 without spin, then relaxed each glass's atoms and volume at 0 K. Springs kept the hot anions from pairing. So fast a quench leaves more disorder than a real glass has, and the composition may really crystallise or unmix.", "cell": "Number 6 of 6. One cell's values scatter about the glass's.", "atoms_in_the_cell": {"Al": 22, "O": 63, "Ta": 12}, "structure": {"method": "A learned potential's quench, last relaxed in r²SCAN+rVV10 by our DFT code.", "cubic_cell_side_angstrom": 10.604, "positions_angstrom": {"Al": [[7.21, 4.6, 9.8], [5.76, 6.66, 5.92], [7.65, 9.15, 4.52], [5.49, 7.99, 8.19], [0.63, 5.63, 2.42], [3.73, 4.04, 6.1], [6.75, 3.86, 5.13], [5.31, 7.2, 0.67], [4.17, 10.05, 9.85], [4.48, 2.6, 3.56], [0.52, 10.47, 5.8], [0.33, 7.91, 7.92], [5.01, 9.48, 4.3], [5.33, 3.26, 8.05], [2.91, 6.75, 6.04], [6.97, 9.73, 10.21], [0.59, 5.41, 6.71], [1.9, 8.41, 3.47], [5.69, 2.08, 0.34], [8.43, 6.3, 7.89], [8.04, 6.97, 0.65], [9.37, 8.08, 2.7]], "O": [[2.35, 5.07, 6.45], [10.54, 5.31, 4.07], [4.81, 0.08, 5.62], [2.44, 8.53, 1.68], [6.7, 9.33, 8.44], [3.91, 5.99, 0.79], [3.43, 9.65, 3.57], [7.82, 2.66, 6.0], [6.32, 3.02, 9.52], [3.58, 2.61, 5.07], [5.78, 1.57, 7.25], [1.26, 7.24, 6.58], [4.54, 4.8, 8.85], [8.86, 9.73, 3.13], [4.19, 1.31, 2.42], [0.87, 9.6, 4.29], [2.29, 5.2, 2.64], [9.37, 1.73, 2.15], [0.16, 5.88, 8.43], [10.05, 0.95, 4.91], [9.45, 8.2, 0.88], [4.14, 2.92, 0.37], [10.52, 9.61, 7.2], [6.68, 6.8, 7.55], [8.5, 3.91, 0.15], [9.11, 7.96, 8.05], [1.93, 0.68, 6.33], [5.53, 4.05, 6.49], [0.45, 7.49, 2.79], [4.81, 4.24, 3.02], [8.46, 6.5, 2.4], [8.57, 10.27, 9.78], [3.81, 10.48, 8.22], [7.82, 10.11, 6.08], [10.29, 4.34, 1.57], [8.11, 4.06, 3.7], [4.33, 7.5, 6.92], [3.59, 2.8, 7.65], [6.84, 8.32, 0.63], [10.59, 3.68, 6.51], [1.06, 8.48, 9.43], [8.75, 6.11, 9.83], [5.05, 7.32, 2.46], [0.57, 10.05, 1.61], [8.79, 7.79, 4.5], [6.07, 2.37, 4.35], [4.36, 5.69, 5.12], [10.16, 3.23, 9.11], [6.98, 5.62, 5.12], [1.49, 1.36, 2.87], [0.73, 6.34, 0.61], [2.81, 7.23, 4.32], [9.11, 1.15, 7.68], [6.08, 8.19, 4.95], [6.82, 2.56, 1.58], [9.34, 5.91, 6.31], [6.51, 10.43, 3.96], [4.68, 8.29, 9.81], [2.96, 0.12, 0.25], [1.67, 4.27, 10.04], [7.96, 4.48, 8.1], [5.67, 0.32, 10.49], [6.51, 5.89, 0.22]], "Ta": [[3.62, 1.07, 6.82], [3.94, 5.91, 3.11], [9.21, 3.02, 7.48], [8.48, 3.31, 1.97], [10.39, 4.81, 10.14], [8.82, 5.87, 4.43], [2.72, 0.16, 2.08], [0.79, 8.28, 0.63], [10.37, 0.45, 3.14], [8.67, 9.89, 7.96], [6.64, 1.05, 5.65], [3.48, 4.51, 10.33]]}}, "density": {"method": "The volume that VASP's r²SCAN+rVV10 gave after the learned potential's quench.", "known_error": "It was 4% from the measured density (root mean square) in 45 oxide glasses and dense films.", "g_per_cm3": 5.25}, "thermal_conductivity": {"method": "Calculated by the harmonic theory of Allen and Feldman, in r²SCAN+rVV10 without spin, by our plane-wave PAW DFT code. That relaxed the cell's atoms again at its volume, to 0.003 eV/Å, and found its force constants by perturbation theory, at 500 eV and Γ. They were interpolated to 4×4×4 wavevectors, with the long-ranged forces of the Born charges. A mode's diffusivity sums its couplings to the others by the heat flux, and we gave that sum's delta function a Gaussian's standard deviation of 1.4 meV, which is four spacings of the lower half of the modes. The modes have Bose–Einstein statistics, and the structure is frozen at every temperature. Anharmonicity, the long free paths of sound waves, any electrons' heat and a film's interfaces are left out.", "known_error": "It usually reads low, and it failed its check on films. For about 55 bulk oxide glasses at room temperature, it gave a median 0.8 of the measured value, and 0.65 to 1.1 for eight in ten. About a quarter of those were measured as diffusivities, which we multiplied by our own heat capacities. For 19 oxide and nitride films the median was 0.8 too, but that range was 0.5 to 1.6, and it predicted the changes between one laboratory's films no better than assuming none. In–Zn and In–Ga–Zn oxides read 0.45 to 0.75, and no oxide of Hf or Zr could be checked. Other temperatures are nearly unchecked, and the cold values can be much lower still, as Si₃N₄'s was at 100 K.", "at_300_k_w_per_m_k": 0.816, "along_x_y_and_z_at_300_k_w_per_m_k": [0.848, 0.775, 0.824], "by_temperature_w_per_m_k": {"100 K": 0.344, "150 K": 0.509, "200 K": 0.64, "250 K": 0.74, "300 K": 0.816, "400 K": 0.916, "500 K": 0.975, "600 K": 1.01}}, "dielectric_response": {"method": "Perturbation theory in r²SCAN+rVV10 by our DFT code, on a shifted 2×2×2 mesh, with the ions' part from the harmonic modes at Γ. One soft mode can dominate that part in a cell.", "known_error": "These weren't themselves checked against measurements. In 356 oxide cells both constants were a median 2% above those of a method in VASP, whose static constant erred by about 25% against measured oxides. That one was 1.6 to 1.8 times too high for five of nine films with much La or Zr, and only 0.4 to 0.6 of the four highest measured constants, those of Nb₂O₅, SrTa₂O₆, LaLuO₃ and a bismuth borate.", "electronic_dielectric_constant": 3.34, "static_dielectric_constant": 11.4, "mean_born_charges_e": {"Al": 2.98, "O": -2.05, "Ta": 5.28}}, "run_times": ["r²SCAN+rVV10 relaxation, perturbation theory with a field and Allen–Feldman sums in our DFT code (97 atoms): 395 s on 16 vCPUs (AMD EPYC)."]}